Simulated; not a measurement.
{"formula": "YPt2B2C", "space_group": "I4/mmm", "property": "electric field gradients and quadrupole couplings", "method": {"name": "r²SCAN", "program": "dft", "known_error": "In our tests on 74 crystals, 83 quadrupole couplings of various elements lay typically 10% from the measured ones, and within 25% four times in five, though small ones can be far off."}, "notes": ["The gradients are for atoms at rest. Vzz is the tensor's principal value of largest size. A coupling is the size of eQVzz/h, for the isotope's tabulated quadrupole moment Q (Stone, IAEA, INDC(NDS)-0833, 2021).", "Spin–orbit coupling is left out, which can move the gradients at and beside Pt. In our tests it moved some heavy elements' by next to nothing, and Bi's in Bi₂Se₃ by over half."], "caution": "Some of these results are doubtful; see the notes after them.", "values": {"sites": {"Y": {"Vzz_1e21_V_per_m2": 1.05, "asymmetry": 0.0}, "Pt": {"Vzz_1e21_V_per_m2": null}, "B": {"Vzz_1e21_V_per_m2": -1.82, "asymmetry": 0.0, "Vzz_axis": "along c (towards a neighbouring C)", "isotope": "11B", "quadrupole_coupling_size_MHz": 1.79, "highest_NQR_line_MHz": 0.895}, "C": {"Vzz_1e21_V_per_m2": -2.9, "asymmetry": 0.0}}}, "structure": {"cell": {"a": 3.776, "c": 10.809}, "sites": [["Y", "2a", 0, 0, 0], ["Pt", "4d", 0, 0.5, 0.25], ["B", "4e", 0, 0, 0.3637], ["C", "2b", 0, 0, 0.5]], "relaxed_in": "r²SCAN", "starting_structure": "a calculated one from the Materials Cloud three-dimensional crystals database, as copied in the data set Massive Atomic Diversity"}, "ground_state": {"method": "r²SCAN", "program": "dft", "energy_above_hull_meV_per_atom": 62, "magnetic_order": "none"}, "notes_on_the_results": {"notes": ["In 10²¹ V/m², Vzz comes out as +19.3 (asymmetry 0.00) at Pt. That isn't given as a value, since it's what is left of large parts that cancel, on which our codes have disagreed.", "By Löwdin's projections, B's p orbital along the axis of Vzz holds 0.95 electrons, and the two across it 0.83 each on average. These counts move charge from anions to cations, so they compare only between sites with like neighbours, and to about 0.03 electron. So small an imbalance says little about the gradient.", "At Y and C, a coarser mesh of k-points may change the gradient by up to a quarter, or by 0.04 × 10²¹ V/m² where it is small."]}, "run_times": {"this_property": ["r²SCAN single point with electric field gradients (6 atoms, 5,400 k-points): 4 s on 16 vCPUs (AMD EPYC).", "r²SCAN single point with electric field gradients (6 atoms, 2,304 k-points): 6 s on 4 vCPUs (AMD EPYC).", "r²SCAN single point (6 atoms, 1,125 k-points): 10 s on 4 vCPUs (AMD EPYC).", "Together these used 2.1 vCPU-minutes."]}}